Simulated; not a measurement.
{"formula": "CsNiInCl6", "space_group": "P312", "property": "band gap", "method": {"name": "HSE06, without phonons or spin–orbit coupling", "program": "dft", "known_error": "In our tests on 44 magnetic insulators of 3d metals, HSE06 missed the measured gap, mostly an edge of absorption, by 0.7 eV on average, and was usually too wide."}, "notes": ["The least direct gap is taken within one spin.", "HSE06's band edges were sought on its k-mesh, at points where the ground state's bands lie at or near their edges, and where its own levels pointed to a narrower gap. So a place that symmetry doesn't fix is usually taken from those bands, and is only rough.", "Excitations within a partly filled d shell can absorb light far below this gap.", "HSE06 with spin–orbit coupling isn't set up here for magnets.", "Spin–orbit coupling, which is left out, may change this gap.", "Coordinates of k are in the reciprocal axes of the conventional cell.", "The remaining notes are on the crystal's structure and ground state.", "r²SCAN+U+rVV10 can choose the wrong magnetic order, or give one to a crystal that really has none."], "caution": "The crystal's structure or ground state is in some doubt; see the notes after the results.", "values": {"band_gap_eV": 4.65, "gap_type": "between opposite spins", "valence_top_at": "near k = (0, 0, 0.16)", "conduction_bottom_at": "near k = (0.67, −0.33, 0.17)", "least_direct_gap_eV": 5.0, "least_direct_gap_at": "K", "band_gap_with_spin_orbit_eV": null, "sizes_of_the_largest_moments_within_atomic_spheres_μB": {"Ni": 1.7}}, "structure": {"cell": {"a": 6.364, "c": 7.831}, "sites": [["Cs", "1a", 0, 0, 0], ["Ni", "1d", "1/3", "2/3", 0.5], ["In", "1f", "2/3", "1/3", 0.5], ["Cl", "6l", 0.0128, 0.3709, 0.6798]], "relaxed_in": "r²SCAN+U+rVV10 (U = 2.4 eV on Ni)", "starting_structure": "a calculated one from the Alexandria database"}, "ground_state": {"method": "r²SCAN+U+rVV10", "program": "dft", "energy_above_hull_meV_per_atom": 42, "band_gap_eV": 3.58, "magnetic_order": "ferromagnetic", "kind_of_order_is_decided_in_this_method": false}, "notes_on_the_results": {"notes": ["The valence top is in the majority spin, and the conduction bottom in the other.", "The remaining notes are on the crystal's structure and ground state.", "The magnetic order is undecided, since the lowest states are too close to rank with confidence.", "The gap depends on the order: in r²SCAN+U+rVV10 and on the same k-points, another state, with opposed spins and no net moment, has a gap that is 0.06 eV wider."]}, "run_times": {"this_property": ["HSE06 single point with band energies (9 atoms, 3×3×3 k-mesh, bands at 7 k-points, spin-polarised): 53 s on 16 vCPUs (Intel Xeon)."]}}